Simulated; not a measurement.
{"formula": "Mg6ZnAl2", "space_group": "P-62m", "property": "orbital make-up of the electronic states", "method": {"name": "r²SCAN, with Löwdin's projections of the states", "program": "our DFT code", "known_error": "In our tests on 61 crystals, our DFT code and VASP agreed within 0.05 eV on a centre and 1 point on a share nine times in ten, but another choice of orbitals often changes a share by 10 to 60% of itself, and typically moves a centre by 0.1 eV, or by 0.3 for an early metal's d and 0.7 for a metal's p."}, "notes": ["Our DFT code projects the states on free atoms' orbitals, made orthogonal by Löwdin's method, and our own script averages over energy, so counts and shares are approximate.", "A shell's centre is the mean energy of the middle 80% of its filled states, over all its element's atoms, and its marks are the means around their 10% and 90% points. Its count includes its share of the bonds, so a formally empty shell has one too.", "In our tests against measurement (in arXiv:1505.05245 and arXiv:2007.11150), r²SCAN put the d states of Zn and Cd 1.6 to 3.2 eV too high.", "Energies are from the Fermi level, and states are counted down to −17 eV. A shell may have gaps between its marks, so its centre is a mean and needn't be a level. Weight in a distant band can pull a mark far out, and the centre too.", "Densities of states are of both spins, and are converged to about 5%, except beside narrow peaks and in dips. Those at the Fermi level are averaged over about 0.1 eV, so beside a steep edge they take in its tail."], "caution": "Some of these results are doubtful; see the notes after them.", "values": {"filled_shells": {"Zn 3d": {"electrons_per_atom": 10.0, "centre_eV": -7.62, "lower_mark_eV": -7.7, "upper_mark_eV": -7.5}, "Al 3p": {"electrons_per_atom": 3.4, "centre_eV": -2.66, "lower_mark_eV": -5.6, "upper_mark_eV": -0.5}}, "states_at_the_fermi_level_per_eV_per_atom": 0.45, "mean_states_per_eV_per_atom_in_ranges_from_the_fermi_level": {"−1.5 to 0 eV": 0.35, "−0.3 to 0 eV": 0.41, "0 to 0.3 eV": 0.41, "0 to 1.5 eV": 0.35}, "shares_at_the_fermi_level_percent": {"Al 3p": 36, "the rest": 64}, "states_at_the_fermi_level_per_eV_per_atom_of_its_element": {"Zn 3d": 0.006, "Al 3p": 0.73}}, "structure": {"cell": {"a": 8.016, "c": 3.216}, "sites": [["Mg", "3f", 0.3741, 0, 0], ["Mg", "3g", 0.7202, 0, 0.5], ["Zn", "1a", 0, 0, 0], ["Al", "2d", "1/3", "2/3", 0.5]], "relaxed_in": "r²SCAN", "starting_structure": "a calculated one from the Alexandria database"}, "ground_state": {"method": "r²SCAN", "program": "our DFT code", "energy_above_hull_meV_per_atom": 23, "magnetic_order": "none"}, "notes_on_the_results": {"notes": ["Within 1.5 eV of the Fermi level the density of states, per eV and atom and averaged over about 0.1 eV, is highest (0.45) at the Fermi level. Within 1.5 eV of the Fermi level it is lowest (0.26) at −0.75 eV.", "The rest of the states lies in shells that aren't named, such as most elements' outer s, or in no orbital, as between the atoms. At the Fermi level it is so large that the named shells are a poor description. Most metals' empty p shells aren't projected on, so their neighbours' counts and shares take in part of that weight."]}, "run_times": {"this_property": ["Our DFT code, r²SCAN single point with density of states (9 atoms, 275 k-points, 2,000-point k-mesh for the density of states): 12 s on 16 vCPUs (AMD EPYC)."]}}